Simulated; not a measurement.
{"formula": "Ag2AuSb", "space_group": "I4/mmm", "property": "Mössbauer parameters", "of": {"nucleus": "197Au"}, "method": {"name": "r²SCAN", "program": "dft", "known_error": "Those of linear gold(I) were 11 to 38% too small, and those of square-planar gold(III) up to 1.9 mm/s off, most of all where the measured one is near zero."}, "notes": ["Spin–orbit coupling is left out, which can move the gradients at and beside Au and Sb. In our tests it moved some heavy elements' by next to nothing, and Bi's in Bi₂Se₃ by over half."], "values": {"sites": {"Au": {"isomer_shift_mm_per_s": null, "quadrupole_splitting_mm_per_s": 0.15, "Vzz_1e21_V_per_m2": 1.44, "asymmetry": 0, "Vzz_axis": "along c"}}}, "structure": {"cell": {"a": 4.193, "c": 8.833}, "sites": [["Ag", "4d", 0, 0.5, 0.25], ["Au", "2a", 0, 0, 0], ["Sb", "2b", 0, 0, 0.5]], "relaxed_in": "r²SCAN", "starting_structure": "a calculated one from the Alexandria database"}, "ground_state": {"method": "r²SCAN", "program": "dft", "energy_above_hull_meV_per_atom": 102, "magnetic_order": "none"}, "notes_on_the_results": {"notes": ["The parameters are for atoms at rest. Velocities are for the γ ray of 77.3 keV. The splitting has the sign of eQVzz, for the ground level's tabulated quadrupole moment Q of +547 mb (Stone, IAEA, INDC(NDS)-0833, 2021).", "At Au the isomer shift comes out as +1.25 mm/s.", "At Au, a coarser mesh of k-points changes the quadrupole splitting by 0.02 mm/s.", "By Löwdin's projections in the DFT code, Au's d orbitals hold 9.74 electrons, and dxy + dx²−y² − (dxz + dyz)/2 − dz² is −0.04, with z along the axis of Vzz. These counts move charge from anions to cations, so they compare only between sites with like neighbours, and to about 0.03 electron. A positive imbalance makes Vzz more positive, but uneven p orbitals, which aren't counted, often outweigh it.", "The isomer shift is against a source in Pt, from the density at the nucleus by a straight line that is fitted to the measured shifts of 12 sites. It misses those by nearly a fifth of their range, so the shift isn't given as a value."]}, "run_times": {"this_property": ["r²SCAN single point with electric field gradients (4 atoms, 16,000 k-points): 45 s on 4 vCPUs (Intel Xeon).", "r²SCAN single point with electric field gradients on a coarser k-mesh as a check (4 atoms, 5,488 k-points): 54 s on 4 vCPUs (Intel Xeon).", "r²SCAN single point (4 atoms, 3,200 k-points): 17 s on 4 vCPUs (AMD EPYC).", "Together these used 7.7 vCPU-minutes."]}}